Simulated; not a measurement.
{"formula": "PdGeO4", "space_group": "C2/m", "property": "one free layer's structure and bands, and the energy to peel it off the crystal", "method": {"name": "r²SCAN+rVV10, with HSE06 for the gap that is marked so", "program": "dft", "known_error": "In our tests its exfoliation energies lay within the wide scatter of measurements for three crystals and 35% under the one measurement for a fourth, the gaps of 11 monolayers were on average a fifth narrower than tunnelling spectra give on a substrate (which itself narrows them), and the ionisation energies of three dichalcogenides were within 0.15 eV of the usual values on a substrate, so that with the narrow gaps their affinities came out 0.4 to 0.6 eV too large, while wide-gap BN's ionisation energy was 1.5 eV too small. Those tests were all without HSE06."}, "notes": ["X lies along the layer's a, and Y along its b.", "The layer's values leave out spin–orbit coupling.", "The shortest contact between the crystal's layers is O–O.", "The layer was relaxed with about 14 Å of vacuum between its images, keeping its symmetry, and wasn't tested for distortions or unstable vibrations. Its cell is converged to about 0.3% by its stress, with any steps made between relaxations in fixed cells.", "The space group and the ground state are the bulk crystal's, as are the sizes of the errors in the later notes, though their warnings about the method hold for the layer too.", "The remaining notes are on the crystal's structure and ground state.", "In our tests on compounds of Rh, Ir, Pd, Pt or Au with oxygen or a halogen, the gap in r²SCAN+rVV10 was typically 30 to 50% narrower than HSE06's, which may itself be too wide."], "caution": "Some of these results are doubtful; see the notes after them.", "values": {"exfoliation_energy_meV_per_Å2": 23.0, "exfoliation_energy_meV_per_atom": 58, "layer_band_gap_eV": 1.86, "layer_gap_is_direct": false, "layer_least_direct_gap_eV": 2.24, "layer_valence_top_at": "S", "layer_conduction_bottom_at": "Y", "layer_band_gap_hse06_eV": 3.15, "layer_ionisation_energy_eV": 8.43, "layer_electron_affinity_eV": 6.57, "layer_magnetic_order": "none", "layer_thickness_between_outermost_nuclei_Å": 1.96, "layer_strain_when_freed_percent": {"least": -0.3, "greatest": -0.2}, "layer_spacing_in_the_crystal_Å": 4.39, "shortest_contact_between_layers_Å": 2.97}, "structure": {"free_layer": {"layer_group_in_its_standard_setting": "p2/m11", "cell": {"a": 2.928, "b": 5.12, "gamma": 90.0}, "columns": ["element", "x", "y", "height_Å"], "atoms": [["Pd", 0.0, 0.0, 0.0], ["Ge", 0.5, 0.5, 0.0], ["O", 0.5, 0.1813, -0.98], ["O", 0.0, 0.6569, -0.969], ["O", 0.0, 0.3431, 0.969], ["O", 0.5, 0.8187, 0.98]], "relaxed_in": "r²SCAN+rVV10"}, "bulk_crystal": {"cell": {"a": 8.943, "b": 2.937, "c": 5.132, "beta": 101}, "sites": [["Pd", "2a", 0, 0, 0], ["Ge", "2d", 0, 0.5, 0.5], ["O", "4i", 0.1097, 0, 0.3792], ["O", "4i", 0.3891, 0, 0.1441]], "relaxed_in": "r²SCAN+rVV10", "starting_structure": "a calculated one from the Alexandria database"}}, "ground_state": {"method": "r²SCAN+rVV10", "program": "dft", "energy_above_hull_meV_per_atom": 95, "magnetic_order": "none"}, "notes_on_the_results": {"notes": ["Where the edges lie is less sure than the gap, since other valleys may come close.", "In HSE06, by the DFT code, at the same positions and without spin–orbit coupling, the layer's gap is 3.15 eV, indirect by 0.48 eV. The crystal's gap in HSE06 is 3.11 eV."]}, "run_times": {"this_property": ["r²SCAN+rVV10 single point, 9 runs (6 atoms): from 6 s (40 k-points, cell with vacuum) to 13 s (280 k-points) on 4 vCPUs (AMD EPYC), summing to 97 s.", "r²SCAN+rVV10 relaxation in a fixed cell, 4 runs (6 atoms, 40 k-points, cell with vacuum, 4 steps): 9 to 10 s each on 4 vCPUs (AMD EPYC), summing to 37 s.", "r²SCAN+rVV10 single point with band energies, 3 runs (6 atoms, 40 k-points, cell with vacuum): from 11 s (bands at 30 k-points) to 23 s (bands at 91 k-points) on 4 vCPUs (AMD EPYC), summing to 49 s.", "HSE06 single point with band energies, 2 runs (6 atoms, bands at 4 k-points): 12 s (128 k-points) and 14 s (42 k-points) on 16 vCPUs (AMD EPYC).", "Together these used 19 vCPU-minutes."]}}